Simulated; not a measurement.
{"formula": "BaGeS3", "space_group": "P2_1/c", "property": "band gap under pressure", "method": {"name": "r²SCAN+rVV10, from cells of slightly less and more volume with the shape and atoms relaxed, at 0 K", "program": "dft", "known_error": "In our tests of r²SCAN on nine mostly stiff crystals without moments, the gap's dE/d ln V was on average 1.0 eV from the measured one and its dE/dP 7 meV per GPa, though a soft crystal's error per GPa can be many times that."}, "notes": ["The remaining notes are on the crystal's structure and ground state.", "A crystal with this formula and space group has been made, but this one began from another, predicted structure, and needn't have the same arrangement of atoms.", "The gap in r²SCAN+rVV10 is typically 20 to 30% too narrow, by our tests."], "caution": "Some of these results are doubtful; see the notes after them.", "values": {"gap_slope_with_pressure_meV_per_GPa": -11.2, "gap_slope_with_log_volume_eV": 0.35, "least_direct_gap_slope_with_log_volume_eV": 0.35, "hydrostatic_bulk_modulus_GPa": 31.0}, "structure": {"cell": {"a": 7.46, "b": 10.92, "c": 6.703, "beta": 105.8}, "sites": [["Ba", "4e", 0.1849, 0.0826, 0.3262], ["Ge", "4e", 0.301, 0.694, 0.4599], ["S", "4e", 0.0585, 0.6866, 0.8859], ["S", "4e", 0.2358, 0.5042, 0.3892], ["S", "4e", 0.4962, 0.7209, 0.7889]], "relaxed_in": "r²SCAN+rVV10", "starting_structure": "a calculated one from the Open Quantum Materials Database"}, "ground_state": {"method": "r²SCAN+rVV10", "program": "dft", "energy_above_hull_meV_per_atom": 34, "band_gap_eV": 1.94, "magnetic_order": "none"}, "notes_on_the_results": {"notes": ["With 2% less and more volume (steps of 0.02 in ln V), and the shape and atoms relaxed, the pressure changes by +0.65 and −0.59 GPa, which is a bulk modulus of 31.0 GPa. Each 1% of volume changes a by 0.39%, b by 0.44% and c by 0.23%, and the angles too.", "The r²SCAN+rVV10 gap changes by −6 meV when squeezed and by +8 meV when stretched, so dE/d ln V is 0.35 eV and dE/dP is −11.2 meV per GPa.", "The gap stays direct, so the least direct gap has nearly the same slope.", "A slope of under 1 eV in the volume is within the method's error, so even its sign is unsure.", "The remaining notes are on the crystal's structure and ground state.", "The crystal lies 34 meV per atom above another structure of this formula, one from the Materials Project in space group P2_1/c too but with its atoms arranged differently."]}, "run_times": {"this_property": ["r²SCAN+rVV10 relaxation in a fixed cell, 9 runs (20 atoms, 90 k-points): from 19 s (5 steps) to 60 s (7 steps) on 16 vCPUs, summing to 4.5 min.", "r²SCAN+rVV10 single point with band energies, 3 runs (20 atoms, 20 k-points, bands at 28 k-points): 8 to 14 s each on 16 vCPUs, summing to 34 s.", "Together these used 81 vCPU-minutes."]}}